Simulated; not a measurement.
{"formula": "ZrAgInGa", "space_group": "Pmmm", "property": "plasma frequency and Fermi velocity", "method": {"name": "r²SCAN", "program": "The DFT code and BoltzTraP2 26.3.1", "known_error": "In our tests on 28 metals, its plasma frequencies missed the measured ones by 13% in the median and were mostly too high, most of all in the magnets Fe and FeSn, at 1.7 and 2.6 times the measured."}, "notes": ["BoltzTraP2 interpolated the bands from 432 irreducible k-points. The sums over the Fermi surface are at 300 K, without spin–orbit coupling. The plasma frequency is Drude's, unscreened. All electrons are taken to have one mean free path λ, which isn't calculated. Correlations that make electrons heavier are left out."], "structure": {"cell": {"a": 4.115, "b": 4.158, "c": 4.478}, "sites": [["Zr", "1a", 0, 0, 0], ["Ag", "1g", 0, 0.5, 0.5], ["In", "1d", 0.5, 0, 0.5], ["Ga", "1f", 0.5, 0.5, 0]], "relaxed_in": "r²SCAN", "starting_structure": "a calculated one from the Alexandria database"}, "values": {"plasma_frequency_eV": 4.77, "rms_fermi_velocity_1e5_m_per_s": 7.25, "resistivity_times_mean_free_path_1e-16_ohm_m2": 16.8, "lowest_plasma_frequency_eV": 3.91, "highest_plasma_frequency_eV": 5.34, "resistivity_times_mean_free_path_along_best_axis_1e-16_ohm_m2": 13.0, "resistivity_times_mean_free_path_along_worst_axis_1e-16_ohm_m2": 25.5}, "ground_state": {"method": "r²SCAN", "program": "dft", "energy_above_hull_meV_per_atom": 61, "magnetic_order": "none"}, "notes_on_the_results": {"notes": ["The plasma frequency is 5.34 eV along a, 4.95 along b and 3.91 along c, with a root mean square of 4.77. On their own k-mesh, these sums have 0.32 states per eV and atom at the Fermi level.", "The resistivity times λ is 13.0 × 10⁻¹⁶ Ω m² along a, 15.8 along b and 25.5 along c, with a harmonic mean of 16.8."]}, "run_times": {"this_property": ["r²SCAN single point with band energies, 3 runs (4 atoms, 588 k-points): from 11 s (bands at 164 k-points) to 16 s (bands at 432 k-points) on 4 vCPUs (AMD EPYC), summing to 41 s.", "BoltzTraP2, band interpolation and Boltzmann transport, 2 runs (4 atoms, 3 bands): 9 s (164 irreducible k-points) and 9 s (432 irreducible k-points) on 4 vCPUs (AMD EPYC).", "Together these used 3.9 vCPU-minutes."]}}